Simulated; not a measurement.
{"formula": "Ba9Y2Si6O24", "space_group": "R-3", "property": "spin–orbit splittings at the band edges", "method": {"name": "r²SCAN with spin–orbit coupling", "program": "dft", "known_error": "In our tests on 11 semiconductors with no atom heavier than tellurium, r²SCAN's split-off energies were typically 5% under the measured ones (in Carrier and Wei, arXiv:cond-mat/0403409), while its gaps are usually too narrow, and its spin splittings have had only one test against measurement (Sakano et al., arXiv:1205.3005)."}, "notes": ["The bands, and so the gap, were made self-consistent with spin–orbit coupling, with no atom moved.", "The crystal has an inversion, which with time reversal keeps every level twofold, so no band's spins are split.", "Coordinates of k are in the reciprocal axes of the conventional cell.", "The remaining notes are on the crystal's structure and ground state.", "The gap in r²SCAN is typically 20 to 30% too narrow, by our tests."], "structure": {"cell": {"a": 10.039, "c": 22.222}, "sites": [["Ba", "3a", 0, 0, 0], ["Ba", "6c", 0, 0, 0.3374], ["Ba", "18f", 0.0034, 0.3061, 0.5575], ["Y", "6c", 0, 0, 0.1642], ["Si", "18f", 0.0049, 0.3531, 0.4067], ["O", "18f", 0.0032, 0.1952, 0.4254], ["O", "18f", 0.0073, 0.1823, 0.7778], ["O", "18f", 0.0069, 0.8275, 0.8987], ["O", "18f", 0.0253, 0.3974, 0.3366]], "relaxed_in": "r²SCAN", "starting_structure": "a calculated one from the Materials Project"}, "values": {"r²SCAN_gap_without_the_coupling_eV": 5.32, "r²SCAN_gap_with_the_coupling_eV": 5.32, "valence_top_at": "near k = (0, 0.54, 0.83)", "conduction_bottom_at": "Γ", "valence_spin_splitting_meV": 0, "valence_spin_splitting_coefficient_α_eV_Å": 0, "conduction_spin_splitting_meV": 0, "conduction_spin_splitting_coefficient_α_eV_Å": 0}, "ground_state": {"method": "r²SCAN", "program": "dft", "energy_above_hull_meV_per_atom": 5, "magnetic_order": "none"}, "notes_on_the_results": {"notes": ["Without the coupling, the conduction edge at Γ has three levels within 177 meV. With it, the second pair of levels there lies 167 meV higher than the first, and the third 190 meV higher. The closest fit to one threefold level has a split-off energy of 32 meV. That doesn't count as a value, since unrelated levels can fit so small an energy by chance.", "Without the coupling, the valence edge isn't a threefold level that lies clear of the other bands, so it gets no split-off energy."]}, "run_times": {"this_property": ["r²SCAN+SOC single point with band energies (41 atoms, 16 k-points, with a search for the band edges over many further k-points): 37 s on 16 vCPUs (AMD EPYC)."]}}